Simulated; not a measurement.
{"formula": "Sr8BiSb3I4", "space_group": "R-3m", "property": "orbital make-up of the electronic states", "method": {"name": "r²SCAN+rVV10, with Löwdin's projections of the states", "program": "our DFT code", "known_error": "In our tests on 61 crystals, our DFT code and VASP agreed within 0.05 eV on a centre and 1 point on a share nine times in ten, but another choice of orbitals often changes a share by 10 to 60% of itself, and typically moves a centre by 0.1 eV, or by 0.3 for an early metal's d and 0.7 for a metal's p."}, "notes": ["Our DFT code projects the states on free atoms' orbitals, made orthogonal by Löwdin's method, and our own script averages over energy, so counts and shares are approximate.", "A shell's centre is the mean energy of the middle 80% of its filled states, over all its element's atoms, and its marks are the means around their 10% and 90% points. Its count includes its share of the bonds, so a formally empty shell has one too.", "Energies are from the valence-band top, and states are counted down to −17 eV. A shell may have gaps between its marks, so its centre is a mean and needn't be a level. Weight in a distant band can pull a mark far out, and the centre too.", "The shares of the highest filled and the lowest empty state are means over any states that are degenerate with them. Those within 0.3 eV can differ, since a flatter band nearby can outweigh that state.", "The rest of the states lies in shells that aren't named, such as most elements' outer s, or in no orbital, as between the atoms. Most metals' empty p shells aren't projected on, so their neighbours' counts and shares take in part of that weight.", "The empty d shell of Sr is projected on for the shares, and not for the counts.", "The d shell of Sr is wide enough to take in part of the neighbours' states, so its weight in the filled states can be too high.", "These states are calculated without spin–orbit coupling, which would split Bi 6p, I 5p and Sb 5p.", "The remaining notes are on the crystal's structure and ground state.", "Without spin–orbit coupling, the gap in r²SCAN+rVV10 of a compound of Pb, Bi or Po can be far wider than the real one, as it is in PbTe and Bi₂Te₃.", "With spin–orbit coupling a gap in r²SCAN+rVV10 is usually too narrow, so it needn't be nearer the real one than the gap without."], "structure": {"cell": {"a": 9.688, "c": 23.343}, "sites": [["Sr", "6c", 0, 0, 0.2624], ["Sr", "18h", 0.1655, 0.8345, 0.5954], ["Bi", "3a", 0, 0, 0], ["Sb", "9e", 0.5, 0, 0], ["I", "3b", 0, 0, 0.5], ["I", "9d", 0.5, 0, 0.5]], "relaxed_in": "r²SCAN+rVV10", "starting_structure": "a calculated one from the Alexandria database"}, "values": {"filled_shells": {"Bi 6s": {"electrons_per_atom": 1.8, "centre_eV": -9.33, "lower_mark_eV": -9.3, "upper_mark_eV": -9.2}, "Bi 6p": {"electrons_per_atom": 5.0, "centre_eV": -0.66, "lower_mark_eV": -1.4, "upper_mark_eV": -0.2}, "Sb 5s": {"electrons_per_atom": 1.8, "centre_eV": -7.75, "lower_mark_eV": -7.9, "upper_mark_eV": -7.5}, "Sb 5p": {"electrons_per_atom": 5.0, "centre_eV": -0.81, "lower_mark_eV": -1.5, "upper_mark_eV": -0.3}, "I 5p": {"electrons_per_atom": 5.7, "centre_eV": -4.08, "lower_mark_eV": -4.6, "upper_mark_eV": -3.6}}, "shares_within_0.3_eV_of_the_valence_band_top_percent": {"Sb 5p": 42, "Sr 4d": 30, "Bi 6p": 26, "I 5p": 1, "the rest": 2}, "shares_within_0.3_eV_of_the_conduction_band_bottom_percent": {"Sr 4d": 92, "Sb 5p": 1, "I 5p": 1, "the rest": 6}, "shares_of_the_highest_filled_state_percent": {"Sb 5p": 38, "Bi 6p": 29, "Sr 4d": 28, "I 5p": 4, "the rest": 1}, "shares_of_the_lowest_empty_state_percent": {"Sr 4d": 95, "the rest": 5}}, "ground_state": {"method": "r²SCAN+rVV10", "program": "our DFT code", "energy_above_hull_meV_per_atom": 11, "magnetic_order": "none"}, "run_times": {"this_property": ["Our DFT code, r²SCAN+rVV10 single point with density of states, 2 runs (16 atoms, 4×4×4 k-mesh, 7×7×7 k-mesh for the density of states): 44 to 58 s each on 16 vCPUs (Intel Xeon).", "Of these, the runs added for the analysis of the shells (methods run: r²SCAN+rVV10) used 12 vCPU-minutes.", "Of these, the runs added for the analysis of the band edges (methods run: r²SCAN+rVV10) used 15 vCPU-minutes.", "A calculation may also rest on runs that weren't added for it."]}}